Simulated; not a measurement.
{"formula": "BaNiSi3", "space_group": "I4mm", "property": "optical response and colour of a metal", "method": {"name": "r²SCAN", "program": "dft", "known_error": "In our tests on 21 metals, its reflectance near 633 nm missed the measured one by 4 percentage points in the median, but by 19 to 28 in copper, TiN and AuAl₂, and in an earlier test by 38 in VN."}, "notes": ["The spectrum is that of independent particles, without local fields or spin–orbit coupling. The free electrons' damping isn't calculated, but taken as 0.1 eV. The transitions between bands are smeared by 0.1 eV, and their lifetimes, which would smooth peaks and dips, are left out.", "A reflectance is a flat surface's at normal incidence, and the colour is that of its mirror reflection in daylight. They and ε are means over polarisations. The film is free-standing and has that mean ε, and the sunlight is AM1.5G. The sphere is far smaller than the wavelength, and a value for a range is a mean over photon energy. The dip is the lowest clear local minimum from 390 to 750 nm, and its place is only rough.", "The lowest plasmon is taken as the first energy at which ε₁ rises through zero with an ε₂ under 2, or under 5 if that zero is sharp. The strongest peak of energy loss can lie far higher. Over 8 eV ε₁ often grazes zero, so the plasmon can be many eV wide, and another zero could have counted. Its energy hasn't been tested against measurement."], "structure": {"cell": {"a": 4.283, "c": 10.087}, "sites": [["Ba", "2a", 0, 0, 0], ["Ni", "2a", 0, 0, 0.349], ["Si", "2a", 0, 0, 0.6065], ["Si", "4b", 0, 0.5, 0.2505]], "relaxed_in": "r²SCAN", "starting_structure": "a calculated one from the Alexandria database"}, "values": {"unscreened_plasma_energy_of_free_electrons_eV": 4.56, "least_unscreened_plasma_energy_over_polarisations_eV": 3.29, "polarisation_of_plasmon_and_onset": "across c", "lowest_plasmon_eV": 13.72, "interband_onset_eV": null, "reflectance_percent": {"450 nm": 51, "550 nm": 48, "633 nm": 47, "650 nm": 47}, "permittivity_at_633_nm": {"ε1": 4.0, "ε2": 15}, "dip_in_reflectance": {"wavelength_nm": 610, "reflectance_percent": 46}, "interband_ε2": {"0.5 eV": 59, "0.75 eV": 37, "1 eV": 35, "1.25 eV": 20, "1.5 eV": 14, "2 eV": 15, "3 eV": 18, "5 eV": 10}, "colour_CIELAB": {"L*": 75, "a*": -2, "b*": -3, "C*": 4}, "sunlight_absorbed_by_an_opaque_piece_percent": 43, "daylight_through_a_10_nm_film_percent": 25, "width_of_hyperbolic_range_eV": 0.0, "absorption_of_a_small_sphere_in_water_um2_per_um3": {"400 to 700 nm": 13, "700 to 1350 nm": 6.1}, "mean_interband_ε2_from_800_to_2500_nm": 30}, "ground_state": {"method": "r²SCAN", "program": "dft", "energy_above_hull_meV_per_atom": 107, "magnetic_order": "none"}, "notes_on_the_results": {"notes": ["The free electrons' plasma energy is 4.56 eV (5.1 across c and 3.3 along c). The plasmon is given for light polarised across c, where the crystal conducts best. That polarisation's ε₁ first rises through zero at 1.87 eV, but with an ε₂ of 15 that is too damped to count as a plasmon. The lowest zero that is sharp, or has little loss, is the plasmon at 13.72 eV.", "Up to 8 eV, the mean ε₂ of the transitions between bands has a local peak of 20 at 2.4 eV. For light polarised across c, the ε₂ of the transitions between bands is already over 1 at 0.3 eV, the lowest energy that is looked at, so no onset is given. A clear window, in which it stays under 1 just above the plasmon, is looked for only where the plasmon lies under 5 eV.", "At 633 nm, depending on the polarisation, it reflects 49% across c and 43% along c, a contrast of 6 points.", "The absorption of a small sphere of it in water has no strong, clear peak between 0.5 and 5 eV, but rises to 51 μm² per μm³ by 5 eV. The sphere's plasmon needs ε₁ near −3.5 and a small ε₂.", "From 4.09 eV to 5.50 eV, ε₁ is negative for one polarisation and positive for another, and that is the widest of several such stretches. But to count as hyperbolic it has to be larger in size than ε₂ in both, and no such range is 0.05 eV wide. Within that stretch it comes nearest at 4.28 eV, where ε is −1.4 + 9.7i across c and 1.3 + 9.1i along c."]}, "run_times": {"this_property": ["r²SCAN single point with independent-particle optics (5 atoms, 600 k-points, 59 bands, k·p interpolation between the k-points): 54 s on 4 vCPUs (Intel Xeon)."]}}